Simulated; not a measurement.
{"formula": "LaIrCuIn5", "space_group": "Imm2", "property": "orbital make-up of the electronic states", "method": {"name": "r²SCAN, with Löwdin's projections of the states", "program": "our DFT code", "known_error": "In our tests on 61 crystals, our DFT code and VASP agreed within 0.05 eV on a centre and 1 point on a share nine times in ten, but another choice of orbitals often changes a share by 10 to 60% of itself, and typically moves a centre by 0.1 eV, or by 0.3 for an early metal's d and 0.7 for a metal's p."}, "notes": ["Our DFT code projects the states on free atoms' orbitals, made orthogonal by Löwdin's method, and our own script averages over energy, so counts and shares are approximate.", "A shell's centre is the mean energy of the middle 80% of its filled states, over all its element's atoms, and its marks are the means around their 10% and 90% points. Its count includes its share of the bonds, so a formally empty shell has one too.", "Energies are from the Fermi level, and states are counted down to −12 eV, or −17 for La 5d, In 5s and In 5p. A shell may have gaps between its marks, so its centre is a mean and needn't be a level. Weight in a distant band can pull a mark far out, and the centre too.", "Densities of states are of both spins, and are converged to about 5%, except beside narrow peaks and in dips. Those at the Fermi level are averaged over about 0.1 eV, so beside a steep edge they take in its tail.", "The rest of the states lies in shells that aren't named, such as most elements' outer s, or in no orbital, as between the atoms. Most metals' empty p shells aren't projected on, so their neighbours' counts and shares take in part of that weight.", "The d shell of La is wide enough to take in part of the neighbours' states, so its weight in the filled states and at the Fermi level can be too high.", "The f shell of La is empty in the free atom, so its count is mixed in from other states, and its weight in the filled states and at the Fermi level depends much on the projection.", "These states are calculated without spin–orbit coupling, which would split In 5p and Ir 5d."], "structure": {"cell": {"a": 4.32, "b": 8.029, "c": 10.376}, "sites": [["La", "2a", 0, 0, 0], ["Ir", "2b", 0, 0.5, 0.2689], ["Cu", "2b", 0, 0.5, 0.7585], ["In", "2b", 0, 0.5, 0.0115], ["In", "4d", 0, 0.1909, 0.3633], ["In", "4d", 0, 0.1946, 0.6719]], "relaxed_in": "r²SCAN", "starting_structure": "a calculated one from the Open Quantum Materials Database"}, "values": {"filled_shells": {"La 5d": {"electrons_per_atom": 2.0, "centre_eV": -2.34, "lower_mark_eV": -6.0, "upper_mark_eV": -0.5}, "La 4f": {"electrons_per_atom": 0.2, "centre_eV": -1.43, "lower_mark_eV": -3.8, "upper_mark_eV": -0.2}, "Ir 5d": {"electrons_per_atom": 8.2, "centre_eV": -2.55, "lower_mark_eV": -4.2, "upper_mark_eV": -1.1}, "Cu 3d": {"electrons_per_atom": 9.7, "centre_eV": -3.48, "lower_mark_eV": -4.1, "upper_mark_eV": -2.8}, "In 5s": {"electrons_per_atom": 1.1, "centre_eV": -6.02, "lower_mark_eV": -9.3, "upper_mark_eV": -2.1}, "In 5p": {"electrons_per_atom": 2.1, "centre_eV": -3.57, "lower_mark_eV": -7.9, "upper_mark_eV": -0.8}}, "states_at_the_fermi_level_per_eV_per_atom": 0.39, "mean_states_per_eV_per_atom_in_ranges_from_the_fermi_level": {"−1.5 to 0 eV": 0.44, "−0.3 to 0 eV": 0.32, "0 to 0.3 eV": 0.41, "0 to 1.5 eV": 0.44}, "shares_at_the_fermi_level_percent": {"In 5p": 43, "La 5d": 18, "Ir 5d": 15, "In 5s": 10, "La 4f": 4, "Cu 3d": 3, "the rest": 7}, "states_at_the_fermi_level_per_eV_per_atom_of_its_element": {"La 5d": 0.56, "La 4f": 0.12, "Ir 5d": 0.46, "Cu 3d": 0.088, "In 5s": 0.063, "In 5p": 0.26}}, "ground_state": {"method": "r²SCAN", "program": "our DFT code", "energy_above_hull_meV_per_atom": 84, "magnetic_order": "none"}, "notes_on_the_results": {"notes": ["Within 1.5 eV of the Fermi level the density of states, per eV and atom and averaged over about 0.1 eV, is highest (1.30) at the upper end of that range. Within 1.5 eV of the Fermi level it is lowest (0.27) at +1.05 eV."]}, "run_times": {"this_property": ["Our DFT code, r²SCAN single point with density of states (8 atoms, 9×9×9 k-mesh, 17×17×17 k-mesh for the density of states): 62 s on 16 vCPUs (AMD EPYC)."]}}